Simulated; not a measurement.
{"formula": "Ti4Co5Zn", "space_group": "P4/mmm", "property": "altermagnetism and spin splitting", "method": {"name": "r²SCAN", "program": "dft", "known_error": "Its classing of a given order agreed with a second analysis for all 137 antiferromagnets in our tests, so it is as sure as the calculated order and structure."}, "notes": ["The remaining notes are on the crystal's structure and ground state.", "r²SCAN puts the magnetic metals Cr, Fe and Co too low in energy beside many of their compounds, so one that has been made can seem unstable, most of all where that element is among its competing phases.", "r²SCAN can give a metal moments that are too large, or that the real one lacks, and can choose the wrong order."], "values": {"is_altermagnet": false, "largest_spin_moment_within_a_sphere_μB": 1.44}, "structure": {"cell": {"a": 2.984, "c": 14.561}, "sites": [["Ti", "2g", 0, 0, 0.103], ["Ti", "2g", 0, 0, 0.3091], ["Co", "1c", 0.5, 0.5, 0], ["Co", "2h", 0.5, 0.5, 0.2052], ["Co", "2h", 0.5, 0.5, 0.4026], ["Zn", "1b", 0, 0, 0.5]], "relaxed_in": "r²SCAN", "starting_structure": "a calculated one from the Alexandria database"}, "ground_state": {"method": "r²SCAN", "program": "dft", "energy_above_hull_meV_per_atom": 20, "magnetic_order": "antiferromagnetic"}, "notes_on_the_results": {"notes": ["In the calculated order, spins are opposed in all of the Co3–Co3 pairs at 2.84 Å and in none of the Co2–Co3 pairs at 2.87 Å. An element's sites are numbered as they come in the structure. The real crystal's pattern can be another.", "It isn't an altermagnet, since a translation takes one spin's atoms to the other's, which makes the two spins' bands the same at every k-point. None of the orders that were searched is one."]}}